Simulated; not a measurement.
{"series": "A molecule breaks one of a surface atom's bonds (the proton's relay: H₂O; the surface: β-Si₃N₄(0001) with 6.0 NH₂ and 6.0 NH per nm²; the site: 1; the bond: to NH₂; the atom's end groups: (NH₂); the atom's bonds to the solid: 3)", "what_changes": "the etchant", "about": "These values are gathered from the members' own records, and the series may have further members that aren't given here. A pair of members is compared in the methods that have both. The methods disagree on it if two put it in opposite orders, each by more than any stated margin, and it's otherwise too close to tell if one is within that margin. Signs are counted likewise. A percentage is null where the mean size is within the margin. Agreement between methods doesn't show that they're right.", "quantities": [{"quantity": "the barrier from the lowest earlier minimum on the surface to the saddle, in eV", "methods_and_checks": ["Plane-wave PAW DFT on slabs in the DFT code, with no zero-point terms. A learned potential proposed the structures, r²SCAN+rVV10 converged them, and any other method is a single point on those. Where 17 saddles from the same search were set against experiments, mostly for small molecules on silicon and metals, r²SCAN+rVV10's energy from the gas was off by 0.38 eV on average (70% of their mean size), and too low in 16. Against seven measured activation energies of eliminations from silanes, halodisilanes and germanes in the gas, r²SCAN+rVV10 with zero-point terms was off by 0.18 eV on average (8%), and missed our mark on the changes between like reactions (0.28 eV off, or about 100% of their mean size). On those molecules ωB97M-V (7%) and CCSD(T) (5%) met our marks. The highest step of one atom's removal didn't predict the measured activation energies of eight whole etches of Si and SiO₂, and missed our mark. Three of those, all by halogens or their atoms, had a stage for which no path to a stable product was found, and the other five were off by 0.8 eV on average (about 80%). RPBE has no dispersion term, so can put a state that dispersion binds, as it does a large adsorbed molecule, far too high. The methods' agreement is therefore also counted without it. A value “on a cluster” is a hybrid's on the slab, corrected to the named method on a cluster that is cut from it, and so isn't independent of that hybrid's."], "members": [{"member": "HCl", "note": "Its own record lists a doubt. Its path starts with one bond already parted, for which no saddle was located. In its adsorbed complex a proton is shared or has passed to a base.", "r²SCAN+rVV10": 2.07, "CCSD(T) on a cluster": 2.13, "HSE06-D3(BJ)": 2.18, "rev-vdW-DF2": 1.95, "RPBE": 2.0, "ωB97M-V": 2.03}, {"member": "HF", "note": "Its own record lists a doubt.", "r²SCAN+rVV10": 1.19, "CCSD(T) on a cluster": 1.14, "HSE06-D3(BJ)": 1.31, "rev-vdW-DF2": 1.21, "RPBE": 1.27, "ωB97M-V": 1.08}], "agreement": {"margin": 0.03, "all methods but CCSD(T) on a cluster and RPBE": {"on_each_member's_sign": {"agree": 2, "disagree": 0}, "on_each_pair's_order": {"agree": 1, "disagree": 0}}, "all methods": {"on_each_member's_sign": {"agree": 2, "disagree": 0}, "on_each_pair's_order": {"agree": 1, "disagree": 0}}, "HSE06-D3(BJ) against r²SCAN+rVV10": {"on_each_member's_sign": {"agree": 2, "disagree": 0}, "on_each_pair's_order": {"agree": 1, "disagree": 0}, "mean_difference": 0.115, "mean_absolute_difference_as_percent_of_the_mean_size": 7.1, "mean_absolute_difference_in_changes_between_members_as_percent_of_their_mean_size": 1.1}, "rev-vdW-DF2 against r²SCAN+rVV10": {"on_each_member's_sign": {"agree": 2, "disagree": 0}, "on_each_pair's_order": {"agree": 1, "disagree": 0}, "mean_difference": -0.05, "mean_absolute_difference_as_percent_of_the_mean_size": 4.3, "mean_absolute_difference_in_changes_between_members_as_percent_of_their_mean_size": 15.9}, "ωB97M-V against r²SCAN+rVV10": {"on_each_member's_sign": {"agree": 2, "disagree": 0}, "on_each_pair's_order": {"agree": 1, "disagree": 0}, "mean_difference": -0.075, "mean_absolute_difference_as_percent_of_the_mean_size": 4.6, "mean_absolute_difference_in_changes_between_members_as_percent_of_their_mean_size": 8.0}, "CCSD(T) on a cluster against r²SCAN+rVV10": {"on_each_member's_sign": {"agree": 2, "disagree": 0}, "on_each_pair's_order": {"agree": 1, "disagree": 0}, "mean_difference": 0.005, "mean_absolute_difference_as_percent_of_the_mean_size": 3.4, "mean_absolute_difference_in_changes_between_members_as_percent_of_their_mean_size": 12.5}, "RPBE against r²SCAN+rVV10": {"on_each_member's_sign": {"agree": 2, "disagree": 0}, "on_each_pair's_order": {"agree": 1, "disagree": 0}, "mean_difference": 0.005, "mean_absolute_difference_as_percent_of_the_mean_size": 4.6, "mean_absolute_difference_in_changes_between_members_as_percent_of_their_mean_size": 17.0}}}, {"quantity": "the largest rise on the whole way from the reactants to the products, any desorption included, in eV", "methods_and_checks": ["Plane-wave PAW DFT on slabs in the DFT code, with no zero-point terms. A learned potential proposed the structures, r²SCAN+rVV10 converged them, and any other method is a single point on those. Where 17 saddles from the same search were set against experiments, mostly for small molecules on silicon and metals, r²SCAN+rVV10's energy from the gas was off by 0.38 eV on average (70% of their mean size), and too low in 16. Against seven measured activation energies of eliminations from silanes, halodisilanes and germanes in the gas, r²SCAN+rVV10 with zero-point terms was off by 0.18 eV on average (8%), and missed our mark on the changes between like reactions (0.28 eV off, or about 100% of their mean size). On those molecules ωB97M-V (7%) and CCSD(T) (5%) met our marks. The highest step of one atom's removal didn't predict the measured activation energies of eight whole etches of Si and SiO₂, and missed our mark. Three of those, all by halogens or their atoms, had a stage for which no path to a stable product was found, and the other five were off by 0.8 eV on average (about 80%). RPBE has no dispersion term, so can put a state that dispersion binds, as it does a large adsorbed molecule, far too high. The methods' agreement is therefore also counted without it. A value “on a cluster” is a hybrid's on the slab, corrected to the named method on a cluster that is cut from it, and so isn't independent of that hybrid's."], "members": [{"member": "HCl", "note": "Its own record lists a doubt. Its path starts with one bond already parted, for which no saddle was located. In its adsorbed complex a proton is shared or has passed to a base.", "r²SCAN+rVV10": 2.07, "CCSD(T) on a cluster": 2.13, "HSE06-D3(BJ)": 2.18, "rev-vdW-DF2": 1.95, "RPBE": 2.0, "ωB97M-V": 2.03}, {"member": "HF", "note": "Its own record lists a doubt.", "r²SCAN+rVV10": 1.19, "CCSD(T) on a cluster": 1.14, "HSE06-D3(BJ)": 1.31, "rev-vdW-DF2": 1.21, "RPBE": 1.27, "ωB97M-V": 1.08}], "agreement": {"margin": 0.03, "all methods but CCSD(T) on a cluster and RPBE": {"on_each_member's_sign": {"agree": 2, "disagree": 0}, "on_each_pair's_order": {"agree": 1, "disagree": 0}}, "all methods": {"on_each_member's_sign": {"agree": 2, "disagree": 0}, "on_each_pair's_order": {"agree": 1, "disagree": 0}}, "HSE06-D3(BJ) against r²SCAN+rVV10": {"on_each_member's_sign": {"agree": 2, "disagree": 0}, "on_each_pair's_order": {"agree": 1, "disagree": 0}, "mean_difference": 0.115, "mean_absolute_difference_as_percent_of_the_mean_size": 7.1, "mean_absolute_difference_in_changes_between_members_as_percent_of_their_mean_size": 1.1}, "rev-vdW-DF2 against r²SCAN+rVV10": {"on_each_member's_sign": {"agree": 2, "disagree": 0}, "on_each_pair's_order": {"agree": 1, "disagree": 0}, "mean_difference": -0.05, "mean_absolute_difference_as_percent_of_the_mean_size": 4.3, "mean_absolute_difference_in_changes_between_members_as_percent_of_their_mean_size": 15.9}, "ωB97M-V against r²SCAN+rVV10": {"on_each_member's_sign": {"agree": 2, "disagree": 0}, "on_each_pair's_order": {"agree": 1, "disagree": 0}, "mean_difference": -0.075, "mean_absolute_difference_as_percent_of_the_mean_size": 4.6, "mean_absolute_difference_in_changes_between_members_as_percent_of_their_mean_size": 8.0}, "CCSD(T) on a cluster against r²SCAN+rVV10": {"on_each_member's_sign": {"agree": 2, "disagree": 0}, "on_each_pair's_order": {"agree": 1, "disagree": 0}, "mean_difference": 0.005, "mean_absolute_difference_as_percent_of_the_mean_size": 3.4, "mean_absolute_difference_in_changes_between_members_as_percent_of_their_mean_size": 12.5}, "RPBE against r²SCAN+rVV10": {"on_each_member's_sign": {"agree": 2, "disagree": 0}, "on_each_pair's_order": {"agree": 1, "disagree": 0}, "mean_difference": 0.005, "mean_absolute_difference_as_percent_of_the_mean_size": 4.6, "mean_absolute_difference_in_changes_between_members_as_percent_of_their_mean_size": 17.0}}}, {"quantity": "the saddle's energy from the gas, in eV", "methods_and_checks": ["Plane-wave PAW DFT on slabs in the DFT code, with no zero-point terms. A learned potential proposed the structures, r²SCAN+rVV10 converged them, and any other method is a single point on those. Where 17 saddles from the same search were set against experiments, mostly for small molecules on silicon and metals, r²SCAN+rVV10's energy from the gas was off by 0.38 eV on average (70% of their mean size), and too low in 16. Against seven measured activation energies of eliminations from silanes, halodisilanes and germanes in the gas, r²SCAN+rVV10 with zero-point terms was off by 0.18 eV on average (8%), and missed our mark on the changes between like reactions (0.28 eV off, or about 100% of their mean size). On those molecules ωB97M-V (7%) and CCSD(T) (5%) met our marks. The highest step of one atom's removal didn't predict the measured activation energies of eight whole etches of Si and SiO₂, and missed our mark. Three of those, all by halogens or their atoms, had a stage for which no path to a stable product was found, and the other five were off by 0.8 eV on average (about 80%). RPBE has no dispersion term, so can put a state that dispersion binds, as it does a large adsorbed molecule, far too high. The methods' agreement is therefore also counted without it. A value “on a cluster” is a hybrid's on the slab, corrected to the named method on a cluster that is cut from it, and so isn't independent of that hybrid's."], "members": [{"member": "HCl", "note": "Its own record lists a doubt. Its path starts with one bond already parted, for which no saddle was located. In its adsorbed complex a proton is shared or has passed to a base.", "r²SCAN+rVV10": 0.3, "CCSD(T) on a cluster": 0.6, "HSE06-D3(BJ)": 0.4, "rev-vdW-DF2": 0.3, "RPBE": 1.02, "ωB97M-V": 0.41}, {"member": "HF", "note": "Its own record lists a doubt.", "r²SCAN+rVV10": -0.32, "CCSD(T) on a cluster": -0.14, "HSE06-D3(BJ)": -0.07, "rev-vdW-DF2": -0.14, "RPBE": 0.59, "ωB97M-V": -0.23}], "agreement": {"margin": 0.03, "all methods but CCSD(T) on a cluster and RPBE": {"on_each_member's_sign": {"agree": 2, "disagree": 0}, "on_each_pair's_order": {"agree": 1, "disagree": 0}}, "all methods": {"on_each_member's_sign": {"agree": 1, "disagree": 1}, "on_each_pair's_order": {"agree": 1, "disagree": 0}}, "HSE06-D3(BJ) against r²SCAN+rVV10": {"on_each_member's_sign": {"agree": 2, "disagree": 0}, "on_each_pair's_order": {"agree": 1, "disagree": 0}, "mean_difference": 0.175, "mean_absolute_difference_as_percent_of_the_mean_size": 56.5, "mean_absolute_difference_in_changes_between_members_as_percent_of_their_mean_size": 24.2}, "rev-vdW-DF2 against r²SCAN+rVV10": {"on_each_member's_sign": {"agree": 2, "disagree": 0}, "on_each_pair's_order": {"agree": 1, "disagree": 0}, "mean_difference": 0.09, "mean_absolute_difference_as_percent_of_the_mean_size": 29.0, "mean_absolute_difference_in_changes_between_members_as_percent_of_their_mean_size": 29.0}, "ωB97M-V against r²SCAN+rVV10": {"on_each_member's_sign": {"agree": 2, "disagree": 0}, "on_each_pair's_order": {"agree": 1, "disagree": 0}, "mean_difference": 0.1, "mean_absolute_difference_as_percent_of_the_mean_size": 32.3, "mean_absolute_difference_in_changes_between_members_as_percent_of_their_mean_size": 3.2}, "CCSD(T) on a cluster against r²SCAN+rVV10": {"on_each_member's_sign": {"agree": 2, "disagree": 0}, "on_each_pair's_order": {"agree": 1, "disagree": 0}, "mean_difference": 0.24, "mean_absolute_difference_as_percent_of_the_mean_size": 77.4, "mean_absolute_difference_in_changes_between_members_as_percent_of_their_mean_size": 19.4}, "RPBE against r²SCAN+rVV10": {"on_each_member's_sign": {"agree": 1, "disagree": 1}, "on_each_pair's_order": {"agree": 1, "disagree": 0}, "mean_difference": 0.815, "mean_absolute_difference_as_percent_of_the_mean_size": 262.9, "mean_absolute_difference_in_changes_between_members_as_percent_of_their_mean_size": 30.6}}}, {"quantity": "the adsorption energy, in eV", "methods_and_checks": ["Plane-wave PAW DFT on slabs in the DFT code, with no zero-point terms. A learned potential proposed the structures, r²SCAN+rVV10 converged them, and any other method is a single point on those. Where 17 saddles from the same search were set against experiments, mostly for small molecules on silicon and metals, r²SCAN+rVV10's energy from the gas was off by 0.38 eV on average (70% of their mean size), and too low in 16. Against seven measured activation energies of eliminations from silanes, halodisilanes and germanes in the gas, r²SCAN+rVV10 with zero-point terms was off by 0.18 eV on average (8%), and missed our mark on the changes between like reactions (0.28 eV off, or about 100% of their mean size). On those molecules ωB97M-V (7%) and CCSD(T) (5%) met our marks. The highest step of one atom's removal didn't predict the measured activation energies of eight whole etches of Si and SiO₂, and missed our mark. Three of those, all by halogens or their atoms, had a stage for which no path to a stable product was found, and the other five were off by 0.8 eV on average (about 80%). RPBE has no dispersion term, so can put a state that dispersion binds, as it does a large adsorbed molecule, far too high. The methods' agreement is therefore also counted without it. A value “on a cluster” is a hybrid's on the slab, corrected to the named method on a cluster that is cut from it, and so isn't independent of that hybrid's."], "members": [{"member": "HCl", "note": "Its own record lists a doubt. Its path starts with one bond already parted, for which no saddle was located. In its adsorbed complex a proton is shared or has passed to a base.", "r²SCAN+rVV10": -1.77, "CCSD(T) on a cluster": -1.53, "HSE06-D3(BJ)": -1.78, "rev-vdW-DF2": -1.65, "RPBE": -0.98, "ωB97M-V": -1.62}, {"member": "HF", "note": "Its own record lists a doubt.", "r²SCAN+rVV10": -1.5, "CCSD(T) on a cluster": -1.28, "HSE06-D3(BJ)": -1.37, "rev-vdW-DF2": -1.36, "RPBE": -0.67, "ωB97M-V": -1.31}], "agreement": {"margin": 0.03, "all methods but CCSD(T) on a cluster and RPBE": {"on_each_member's_sign": {"agree": 2, "disagree": 0}, "on_each_pair's_order": {"agree": 1, "disagree": 0}}, "all methods": {"on_each_member's_sign": {"agree": 2, "disagree": 0}, "on_each_pair's_order": {"agree": 1, "disagree": 0}}, "HSE06-D3(BJ) against r²SCAN+rVV10": {"on_each_member's_sign": {"agree": 2, "disagree": 0}, "on_each_pair's_order": {"agree": 1, "disagree": 0}, "mean_difference": 0.06, "mean_absolute_difference_as_percent_of_the_mean_size": 4.3, "mean_absolute_difference_in_changes_between_members_as_percent_of_their_mean_size": 51.9}, "rev-vdW-DF2 against r²SCAN+rVV10": {"on_each_member's_sign": {"agree": 2, "disagree": 0}, "on_each_pair's_order": {"agree": 1, "disagree": 0}, "mean_difference": 0.13, "mean_absolute_difference_as_percent_of_the_mean_size": 8.0, "mean_absolute_difference_in_changes_between_members_as_percent_of_their_mean_size": 7.4}, "ωB97M-V against r²SCAN+rVV10": {"on_each_member's_sign": {"agree": 2, "disagree": 0}, "on_each_pair's_order": {"agree": 1, "disagree": 0}, "mean_difference": 0.17, "mean_absolute_difference_as_percent_of_the_mean_size": 10.4, "mean_absolute_difference_in_changes_between_members_as_percent_of_their_mean_size": 14.8}, "CCSD(T) on a cluster against r²SCAN+rVV10": {"on_each_member's_sign": {"agree": 2, "disagree": 0}, "on_each_pair's_order": {"agree": 1, "disagree": 0}, "mean_difference": 0.23, "mean_absolute_difference_as_percent_of_the_mean_size": 14.1, "mean_absolute_difference_in_changes_between_members_as_percent_of_their_mean_size": 7.4}, "RPBE against r²SCAN+rVV10": {"on_each_member's_sign": {"agree": 2, "disagree": 0}, "on_each_pair's_order": {"agree": 1, "disagree": 0}, "mean_difference": 0.81, "mean_absolute_difference_as_percent_of_the_mean_size": 49.5, "mean_absolute_difference_in_changes_between_members_as_percent_of_their_mean_size": 14.8}}}, {"quantity": "the reaction energy, in eV", "methods_and_checks": ["Plane-wave PAW DFT on slabs in the DFT code, with no zero-point terms. A learned potential proposed the structures, r²SCAN+rVV10 converged them, and any other method is a single point on those. Where 17 saddles from the same search were set against experiments, mostly for small molecules on silicon and metals, r²SCAN+rVV10's energy from the gas was off by 0.38 eV on average (70% of their mean size), and too low in 16. Against seven measured activation energies of eliminations from silanes, halodisilanes and germanes in the gas, r²SCAN+rVV10 with zero-point terms was off by 0.18 eV on average (8%), and missed our mark on the changes between like reactions (0.28 eV off, or about 100% of their mean size). On those molecules ωB97M-V (7%) and CCSD(T) (5%) met our marks. The highest step of one atom's removal didn't predict the measured activation energies of eight whole etches of Si and SiO₂, and missed our mark. Three of those, all by halogens or their atoms, had a stage for which no path to a stable product was found, and the other five were off by 0.8 eV on average (about 80%). RPBE has no dispersion term, so can put a state that dispersion binds, as it does a large adsorbed molecule, far too high. The methods' agreement is therefore also counted without it. A value “on a cluster” is a hybrid's on the slab, corrected to the named method on a cluster that is cut from it, and so isn't independent of that hybrid's."], "members": [{"member": "HCl", "note": "Its own record lists a doubt. In its adsorbed complex a proton is shared or has passed to a base.", "r²SCAN+rVV10": -0.46, "CCSD(T) on a cluster": -0.42, "HSE06-D3(BJ)": -0.48, "rev-vdW-DF2": -0.43, "RPBE": -0.49, "ωB97M-V": -0.46}, {"member": "HF", "note": "Its own record lists a doubt.", "r²SCAN+rVV10": -1.04, "CCSD(T) on a cluster": -0.99, "HSE06-D3(BJ)": -0.89, "rev-vdW-DF2": -0.95, "RPBE": -1.14, "ωB97M-V": -0.99}], "agreement": {"margin": 0.03, "all methods but CCSD(T) on a cluster and RPBE": {"on_each_member's_sign": {"agree": 2, "disagree": 0}, "on_each_pair's_order": {"agree": 1, "disagree": 0}}, "all methods": {"on_each_member's_sign": {"agree": 2, "disagree": 0}, "on_each_pair's_order": {"agree": 1, "disagree": 0}}, "HSE06-D3(BJ) against r²SCAN+rVV10": {"on_each_member's_sign": {"agree": 2, "disagree": 0}, "on_each_pair's_order": {"agree": 1, "disagree": 0}, "mean_difference": 0.065, "mean_absolute_difference_as_percent_of_the_mean_size": 11.3, "mean_absolute_difference_in_changes_between_members_as_percent_of_their_mean_size": 29.3}, "rev-vdW-DF2 against r²SCAN+rVV10": {"on_each_member's_sign": {"agree": 2, "disagree": 0}, "on_each_pair's_order": {"agree": 1, "disagree": 0}, "mean_difference": 0.06, "mean_absolute_difference_as_percent_of_the_mean_size": 8.0, "mean_absolute_difference_in_changes_between_members_as_percent_of_their_mean_size": 10.3}, "ωB97M-V against r²SCAN+rVV10": {"on_each_member's_sign": {"agree": 2, "disagree": 0}, "on_each_pair's_order": {"agree": 1, "disagree": 0}, "mean_difference": 0.025, "mean_absolute_difference_as_percent_of_the_mean_size": 3.3, "mean_absolute_difference_in_changes_between_members_as_percent_of_their_mean_size": 8.6}, "CCSD(T) on a cluster against r²SCAN+rVV10": {"on_each_member's_sign": {"agree": 2, "disagree": 0}, "on_each_pair's_order": {"agree": 1, "disagree": 0}, "mean_difference": 0.045, "mean_absolute_difference_as_percent_of_the_mean_size": 6.0, "mean_absolute_difference_in_changes_between_members_as_percent_of_their_mean_size": 1.7}, "RPBE against r²SCAN+rVV10": {"on_each_member's_sign": {"agree": 2, "disagree": 0}, "on_each_pair's_order": {"agree": 1, "disagree": 0}, "mean_difference": -0.065, "mean_absolute_difference_as_percent_of_the_mean_size": 8.7, "mean_absolute_difference_in_changes_between_members_as_percent_of_their_mean_size": 12.1}}}]}